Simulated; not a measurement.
{"formula": "Hg3OCl4", "space_group": "P2_13", "property": "Bader charges", "method": {"name": "r²SCAN, with Bader's analysis of the density", "program": "our DFT code", "known_error": "In our tests on over 100 crystals, our DFT code's and VASP's mean charges of an element differed by 0.01 e in the median, and by about 0.3 e at most, in perchlorates, where our DFT code's match a calculation with all the electrons."}, "notes": ["Sites are numbered by element in the order of the structure's list, and are given only where an element's atoms differ by 0.05 e or more.", "A Bader charge is not an oxidation state: in a salt it's usually smaller, and in an alloy it also counts how the atoms share the space.", "Our own script averages the atoms' charges, and gives any maximum of the density on a bond between two like atoms of a non-metal or metalloid to those atoms.", "The values leave out spin–orbit coupling.", "The remaining notes are on the crystal's structure and ground state.", "The gap of a halide in r²SCAN is typically 25 to 35% too narrow, by our tests."], "structure": {"cell": {"a": 9.316}, "sites": [["Hg", "12b", 0.0174, 0.268, 0.4288], ["O", "4a", 0.9296, 0.9296, 0.9296], ["Cl", "4a", 0.321, 0.321, 0.321], ["Cl", "12b", 0.0565, 0.5861, 0.2236]], "relaxed_in": "r²SCAN", "starting_structure": "a measured one from the Crystallography Open Database"}, "values": {"mean_charges_e": {"Hg": 0.98, "O": -0.94, "Cl": -0.5}, "charges_of_unlike_sites_e": {"Cl1": -0.62, "Cl2": -0.46}, "mean_basin_volumes_Å3": {"Hg": 22.4, "O": 13.8, "Cl": 29.7}}, "ground_state": {"method": "r²SCAN", "program": "our DFT code", "energy_above_hull_meV_per_atom": 0, "magnetic_order": "none"}, "run_times": {"this_property": ["Our DFT code, r²SCAN single point with Bader charges (32 atoms, 54 k-points): 78 s on 4 vCPUs (AMD EPYC)."]}}